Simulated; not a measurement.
{"material": "amorphous SiO₂/largely crystalline HfO₂ with an oxide layer of 50% Ra and 50% Yb", "family": "dipole layers between amorphous silica and largely crystalline hafnia", "design": {"dopant": "Yb", "codopant": "Ra", "share": 50}, "added_cations_1e14_per_cm2": {"Ra": 3.63, "Yb": 3.63}, "method": "Learned potentials made this structure. NEP89 quenched the two films, and PET-MAD relaxed them, and then, with every mass set to 25 u, melted the middle of the stack at 5000 K, held it at 3200 K for 4.5 ps, cooled it to 1400 K in 9 ps and then to 100 K, and relaxed it. r²SCAN in VASP at 420 eV (PAW, Γ point, dipole correction) then relaxed it for up to 12 steps, towards 0.12 eV/Å. Atoms tagged 0 stayed where the potentials put them, and those tagged 2 moved as one body. A threshold shift is the vacuum step of a blank, which is the same stack with a layer of HfO₂, less this stack's. The learned potential is poor for open 4f shells, so it melted Lu in place of Yb, and only the DFT relaxation tells the two apart. There Yb is trivalent, with its 4f electrons held in the core, so their levels are left out of the gap. Our DFT code has no PAW file of Eu, Gd or Yb with 4f in the core, so VASP calculated these cells. The undoped ones are our DFT code's.", "check_against_measurements": "This method missed its check: for six elements, differences between mean shifts were 0.32 V off, where 0.25 was allowed and predicting no change gives 0.44. That supports a large change's direction, and not its size. The other quantities are unchecked. No measured shift was compared for Ra. No measured shift was compared for Yb.", "limits": "There is no silicon channel, gate metal or fixed charge, and the layer was put at the interface by hand. The potentials have no explicit long-range electrostatics. PET-MAD's energies favour large dipoles more than r²SCAN's do, so it probably exaggerates differences between layers. The slab's free faces can set its gap. The melt's height is fixed by an assumed volume for each oxide, which the added thickness mostly repeats.", "note": "This is one small glass. Its step scatters from glass to glass by 0.6 to 1.2 V, depending on the layer, so only the mean of many is a prediction. A state's shares are of its weight inside VASP's PAW spheres, and another division would give other shares.", "zero_of_the_shifts": "The blank only adds HfO₂ to HfO₂, which should shift nothing, yet its vacuum step lies 0.26 ± 0.05 V from that of the stack with no layer, for an unknown cause. So the zero of these shifts is unsure by about that much, and those from the blank were mostly more negative than the measured ones.", "threshold_shift_of_all_cells_V": {"mean": -0.791, "standard_error": 0.085, "cells": 128, "mean_from_the_stack_with_no_layer": -0.526}, "r2SCAN": {"vacuum_step_hafnia_less_silica_eV": -1.417, "slab_gap_eV": 4.217, "highest_filled_state_shares": {"Si": 0.0, "O": 0.84, "Hf": 0.06, "Ra": 0.08, "Yb": 0.02}, "lowest_empty_state_shares": {"Si": 0.0, "O": 0.14, "Hf": 0.86, "Ra": 0.0, "Yb": 0.0}, "threshold_shift_V": -0.378, "largest_force_left_eV_per_angstrom": 0.814, "dopants": {"Ra": {"effective_coordination_number": 5.57, "oxygen_bond_angstrom": 2.78, "share_of_its_oxygens_on_Si": 0.58, "share_of_its_oxygens_on_Hf": 0.53}, "Yb": {"effective_coordination_number": 5.09, "oxygen_bond_angstrom": 2.21, "share_of_its_oxygens_on_Si": 0.72, "share_of_its_oxygens_on_Hf": 0.39}}, "Si_O_Si_bridges": 39, "oxygens_on_one_Si": 18, "O_O_bonds": 0}, "structure_from_the_learned_potentials": {"cell_angstrom": [10.5, 10.5, 30.0], "elements": "Si O O Si O O Si O O O O O O O O O O O Si Si O Si O O O O Si Si O O Si O O Si Si O Si O Si Si O O O O Si Si O O O O O O O Si Si O O O Si Si Si O O Si O O O Si O O O Si O O O O Hf O O O O Hf O O O O Hf O O O O O O Hf O Hf O O Hf O O O O Hf Hf Hf Hf Hf O Hf Hf Hf Hf O Hf Hf Hf O Hf O O O O Hf O Hf O O O O O O O O O O Hf O O Hf O Hf O O O O O O Ra Yb Yb O Yb O Ra O O Yb Ra Ra O O", "tags": "001001101000110110010000100110111011001001111000011011011100100101110101111211211112112222121222212212221121211121221122111221112212122211222112111111111111111111", "positions_angstrom": [[9.808, 4.388, 6.25], [6.827, 3.411, 8.044], [7.639, 3.727, 12.224], [0.954, 9.727, 6.697], [6.502, 7.398, 5.701], [4.888, 7.168, 10.187], [2.994, 4.481, 9.449], [2.878, 5.903, 8.606], [8.299, 7.98, 9.984], [0.759, 0.532, 5.712], [5.803, 4.938, 6.253], [9.678, 7.114, 7.705], [8.501, 4.628, 15.087], [8.119, 7.635, 16.082], [9.866, 4.404, 7.865], [2.623, 8.117, 9.29], [8.67, 9.247, 12.073], [4.779, 7.23, 7.538], [6.358, 0.833, 6.685], [9.304, 9.233, 10.6], [8.28, 4.0, 5.856], [10.03, 7.358, 6.142], [0.396, 3.266, 5.757], [7.738, 0.859, 7.584], [6.187, 4.525, 10.297], [0.888, 8.255, 6.016], [6.811, 3.658, 6.447], [9.077, 4.491, 11.75], [1.967, 7.336, 11.709], [4.859, 0.7, 7.402], [0.182, 4.646, 9.25], [10.083, 4.402, 12.954], [5.651, 9.949, 10.904], [3.263, 0.778, 7.836], [5.765, 3.306, 9.325], [3.204, 4.642, 11.021], [3.914, 7.117, 8.882], [10.159, 9.804, 7.719], [6.754, 8.374, 15.615], [6.037, 6.415, 6.897], [4.265, 3.652, 8.863], [0.644, 4.095, 15.229], [5.632, 1.945, 10.275], [1.553, 3.793, 9.144], [3.964, 7.156, 15.012], [0.844, 1.93, 6.562], [7.196, 6.24, 8.055], [6.655, 10.052, 5.704], [10.175, 5.834, 5.575], [3.734, 0.644, 12.083], [8.216, 5.882, 11.486], [2.39, 1.992, 7.125], [0.29, 8.751, 10.323], [4.562, 0.66, 10.663], [7.415, 8.677, 6.099], [5.541, 7.303, 15.362], [9.714, 3.953, 10.387], [3.435, 0.726, 9.464], [9.21, 0.554, 8.231], [8.287, 7.394, 8.474], [9.999, 4.97, 14.509], [6.299, 2.237, 5.841], [8.869, 8.301, 5.454], [1.393, 7.538, 10.237], [10.222, 1.77, 7.762], [5.849, 6.124, 12.42], [7.227, 9.167, 14.266], [6.772, 5.057, 11.677], [7.6, 8.695, 7.741], [9.005, 0.162, 9.821], [2.43, 9.941, 7.365], [7.981, 3.515, 16.185], [8.404, 3.466, 19.818], [1.297, 0.826, 18.401], [6.443, 5.537, 20.887], [6.35, 9.102, 24.534], [6.578, 4.31, 19.112], [2.839, 5.425, 20.935], [2.852, 9.105, 24.536], [9.841, 5.909, 20.675], [0.454, 8.136, 19.082], [9.567, 7.821, 17.53], [8.028, 5.801, 18.77], [4.597, 6.699, 22.532], [4.651, 5.168, 19.024], [10.378, 9.081, 16.278], [4.595, 2.702, 24.108], [9.848, 6.663, 24.493], [1.099, 9.424, 22.723], [2.849, 3.85, 24.546], [7.817, 0.694, 18.6], [6.346, 1.409, 24.479], [3.124, 2.517, 20.139], [2.849, 0.039, 23.003], [1.091, 1.454, 22.523], [6.351, 0.04, 23.006], [4.595, 1.449, 22.523], [3.054, 7.859, 20.081], [9.85, 0.044, 23.009], [9.85, 9.107, 24.541], [10.369, 6.538, 14.44], [4.6, 9.422, 22.717], [8.099, 1.453, 22.527], [4.6, 7.956, 24.113], [1.205, 1.405, 20.235], [8.041, 1.565, 20.339], [1.096, 2.702, 24.113], [2.77, 4.172, 19.152], [6.344, 3.85, 24.536], [1.266, 6.909, 20.362], [7.94, 6.956, 20.381], [9.872, 4.609, 18.773], [8.102, 7.956, 24.114], [8.32, 8.466, 19.076], [6.347, 5.29, 23.012], [2.847, 5.291, 23.019], [4.563, 6.656, 20.446], [1.444, 5.643, 18.786], [1.099, 7.958, 24.118], [9.847, 1.411, 24.484], [6.042, 7.96, 19.995], [2.798, 0.156, 20.895], [4.804, 0.219, 18.677], [9.849, 5.293, 23.019], [8.102, 6.702, 22.531], [2.684, 10.024, 13.51], [9.836, 0.693, 20.792], [6.438, 0.177, 20.856], [8.1, 4.176, 22.726], [8.103, 9.424, 22.721], [5.97, 2.607, 19.938], [2.849, 6.663, 24.489], [0.749, 3.31, 19.553], [2.845, 1.408, 24.474], [1.098, 4.177, 22.731], [6.352, 6.66, 24.484], [6.603, 9.658, 18.796], [2.981, 7.308, 16.278], [4.594, 4.173, 22.721], [8.097, 2.704, 24.113], [9.846, 3.853, 24.545], [4.567, 1.164, 20.422], [6.239, 9.311, 16.858], [1.095, 6.704, 22.535], [0.512, 6.172, 9.773], [3.493, 5.71, 14.408], [10.223, 5.974, 17.204], [2.967, 0.48, 15.144], [2.646, 9.244, 17.89], [3.575, 6.181, 12.296], [6.451, 8.081, 11.33], [6.668, 3.918, 17.116], [9.664, 8.499, 14.3], [3.677, 8.264, 13.798], [7.388, 1.061, 12.928], [7.549, 2.176, 15.372], [2.834, 3.823, 17.207], [1.778, 5.492, 16.328], [4.8, 1.989, 16.377], [0.343, 1.441, 16.111], [9.222, 3.353, 17.259], [0.746, 9.842, 13.63]]}, "structure_after_r2SCAN": {"cell_angstrom": [10.5, 10.5, 30.0], "elements": "Si O O Si O O Si O O O O O O O O O O O Si Si O Si O O O O Si Si O O Si O O Si Si O Si O Si Si O O O O Si Si O O O O O O O Si Si O O O Si Si Si O O Si O O O Si O O O Si O O O O Hf O O O O Hf O O O O Hf O O O O O O Hf O Hf O O Hf O O O O Hf Hf Hf Hf Hf O Hf Hf Hf Hf O Hf Hf Hf O Hf O O O O Hf O Hf O O O O O O O O O O Hf O O Hf O Hf O O O O O O Ra Yb Yb O Yb O Ra O O Yb Ra Ra O O", "tags": "001001101000110110010000100110111011001001111000011011011100100101110101111211211112112222121222212212221121211121221122111221112212122211222112111111111111111111", "positions_angstrom": [[9.808, 4.388, 6.25], [6.827, 3.411, 8.044], [7.807, 3.862, 12.196], [0.954, 9.727, 6.697], [6.502, 7.398, 5.701], [4.79, 7.143, 10.251], [2.986, 4.464, 9.42], [2.878, 5.903, 8.606], [8.279, 8.041, 9.975], [0.759, 0.532, 5.712], [5.803, 4.938, 6.253], [9.678, 7.114, 7.705], [8.903, 4.994, 14.802], [8.535, 8.259, 15.301], [9.866, 4.404, 7.865], [2.604, 8.119, 9.212], [8.946, 9.28, 12.105], [4.779, 7.23, 7.538], [6.358, 0.833, 6.685], [9.332, 9.2, 10.544], [8.28, 4.0, 5.856], [10.03, 7.358, 6.142], [0.396, 3.266, 5.757], [7.738, 0.859, 7.584], [6.206, 4.572, 10.295], [0.888, 8.255, 6.016], [6.811, 3.658, 6.447], [9.233, 4.553, 11.627], [1.96, 7.279, 11.636], [4.859, 0.7, 7.402], [0.22, 4.596, 9.212], [10.386, 4.621, 12.694], [5.681, 10.003, 10.775], [3.263, 0.778, 7.836], [5.784, 3.376, 9.304], [3.142, 4.525, 11.006], [3.914, 7.117, 8.882], [10.159, 9.804, 7.719], [6.973, 8.704, 15.128], [6.037, 6.415, 6.897], [4.265, 3.652, 8.863], [1.055, 4.304, 14.965], [5.775, 1.992, 10.182], [1.583, 3.757, 9.022], [4.385, 7.362, 14.604], [0.844, 1.93, 6.562], [7.196, 6.24, 8.055], [6.655, 10.052, 5.704], [10.175, 5.834, 5.575], [4.009, 0.968, 12.027], [8.402, 5.909, 11.225], [2.39, 1.992, 7.125], [0.307, 8.718, 10.22], [4.686, 0.766, 10.556], [7.415, 8.677, 6.099], [5.919, 7.442, 15.109], [9.792, 3.821, 10.327], [3.469, 0.787, 9.457], [9.21, 0.554, 8.231], [8.287, 7.394, 8.474], [10.426, 5.178, 14.233], [6.299, 2.237, 5.841], [8.869, 8.301, 5.454], [1.398, 7.507, 10.16], [10.222, 1.77, 7.762], [6.049, 6.185, 12.376], [6.749, 9.417, 13.687], [6.953, 5.173, 11.563], [7.6, 8.695, 7.741], [9.023, 0.174, 9.83], [2.43, 9.941, 7.365], [8.419, 3.816, 15.862], [8.775, 3.966, 19.417], [1.568, 1.291, 18.0], [6.844, 6.06, 20.438], [6.757, 9.639, 24.06], [6.954, 4.782, 18.687], [3.244, 5.936, 20.49], [3.258, 9.642, 24.062], [10.226, 6.4, 20.243], [0.748, 8.532, 18.6], [9.899, 8.212, 17.062], [8.4, 6.271, 18.318], [5.003, 7.236, 22.058], [5.062, 5.685, 18.612], [10.878, 9.345, 15.834], [5.001, 3.239, 23.634], [10.255, 7.2, 24.019], [1.505, 9.961, 22.249], [3.255, 4.387, 24.071], [8.214, 1.145, 18.174], [6.752, 1.946, 24.005], [3.551, 2.972, 19.578], [3.255, 0.576, 22.528], [1.497, 1.991, 22.049], [6.757, 0.577, 22.532], [5.001, 1.986, 22.048], [3.421, 8.333, 19.608], [10.256, 0.58, 22.535], [10.257, 9.644, 24.066], [10.99, 6.696, 14.192], [5.006, 9.959, 22.243], [8.505, 1.99, 22.052], [5.007, 8.493, 23.638], [1.605, 1.918, 19.78], [8.424, 2.053, 19.886], [1.502, 3.238, 23.639], [3.181, 4.684, 18.733], [6.75, 4.387, 24.061], [1.65, 7.385, 19.871], [8.326, 7.447, 19.907], [10.256, 5.03, 18.375], [8.508, 8.493, 23.639], [8.655, 8.91, 18.549], [6.753, 5.827, 22.538], [3.254, 5.828, 22.544], [4.956, 7.192, 19.995], [1.833, 6.126, 18.311], [1.506, 8.495, 23.644], [10.253, 1.948, 24.009], [6.43, 8.482, 19.577], [3.204, 0.679, 20.445], [5.228, 0.728, 18.208], [10.255, 5.83, 22.545], [8.508, 7.239, 22.056], [3.224, 10.197, 13.358], [10.229, 1.213, 20.369], [6.84, 0.669, 20.402], [8.506, 4.713, 22.252], [8.509, 9.962, 22.246], [6.379, 3.107, 19.564], [3.255, 7.2, 24.015], [1.178, 3.841, 19.209], [3.251, 1.945, 24.0], [1.504, 4.714, 22.257], [6.758, 7.197, 24.009], [6.971, 10.137, 18.323], [3.302, 7.805, 15.676], [5.0, 4.71, 22.246], [8.503, 3.241, 23.638], [10.252, 4.39, 24.071], [4.972, 1.651, 19.946], [6.597, 9.627, 16.418], [1.501, 7.241, 22.061], [0.517, 6.121, 9.737], [3.803, 5.914, 14.149], [10.536, 6.375, 16.797], [3.443, 0.656, 14.979], [3.008, 9.75, 17.387], [3.729, 6.224, 11.989], [6.336, 8.353, 11.837], [7.088, 4.243, 16.749], [10.362, 8.654, 13.86], [4.281, 8.35, 13.24], [7.609, 1.206, 12.573], [8.121, 2.46, 15.032], [3.289, 4.343, 16.824], [2.131, 5.922, 15.885], [5.116, 2.49, 15.95], [0.596, 1.696, 15.664], [9.658, 3.728, 16.943], [1.328, 10.036, 13.273]]}, "run_times": ["melt and quench of 2 cells with the learned potential PET-MAD, 64 runs (162 atoms): 2,057 to 6,083 s each on 4 vCPUs (AMD EPYC, Intel Xeon).", "r²SCAN relaxation in VASP, 128 runs (162 atoms): 1,213 to 7,098 s each on 16 vCPUs (AMD EPYC, Intel Xeon).", "HSE06 single point in VASP, 4 runs (162 atoms): 1,849 to 2,240 s each on 16 vCPUs (AMD EPYC, Intel Xeon)."]}